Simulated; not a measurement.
{"formula": "Sr2Cu3AgSb4", "space_group": "P-4m2", "property": "optical response and colour of a metal", "method": {"name": "r²SCAN", "program": "dft", "known_error": "In our tests on 21 metals, its reflectance near 633 nm missed the measured one by 4 percentage points in the median, but by 19 to 28 in copper, TiN and AuAl₂, and in an earlier test by 38 in VN."}, "notes": ["The spectrum is that of independent particles, without local fields or spin–orbit coupling. The free electrons' damping isn't calculated, but taken as 0.1 eV. The transitions between bands are smeared by 0.1 eV, and their lifetimes, which would smooth peaks and dips, are left out.", "A reflectance is a flat surface's at normal incidence, and the colour is that of its mirror reflection in daylight. They and ε are means over polarisations. The film is free-standing and has that mean ε, and the sunlight is AM1.5G. The sphere is far smaller than the wavelength, and a value for a range is a mean over photon energy. The dip is the lowest clear local minimum from 390 to 750 nm, and its place is only rough.", "r²SCAN puts the filled d bands of Cu too high, so any transitions from them begin too low, in a true metal by some tenths of an eV.", "The lowest plasmon is taken as the first energy at which ε₁ rises through zero with an ε₂ under 2, or under 5 if that zero is sharp. The strongest peak of energy loss can lie far higher. Over 8 eV ε₁ often grazes zero, so the plasmon can be many eV wide, and another zero could have counted. Its energy hasn't been tested against measurement."], "structure": {"cell": {"a": 4.599, "c": 11.02}, "sites": [["Sr", "2g", 0, 0.5, 0.2432], ["Cu", "1a", 0, 0, 0], ["Cu", "2g", 0, 0.5, 0.6281], ["Ag", "1b", 0.5, 0.5, 0], ["Sb", "1c", 0.5, 0.5, 0.5], ["Sb", "1d", 0, 0, 0.5], ["Sb", "2g", 0, 0.5, 0.8605]], "relaxed_in": "r²SCAN", "starting_structure": "a calculated one from the Alexandria database"}, "values": {"unscreened_plasma_energy_of_free_electrons_eV": 4.39, "least_unscreened_plasma_energy_over_polarisations_eV": 2.37, "polarisation_of_plasmon_and_onset": "across c", "lowest_plasmon_eV": 13.11, "interband_onset_eV": null, "reflectance_percent": {"450 nm": 45, "550 nm": 40, "633 nm": 32, "650 nm": 31}, "permittivity_at_633_nm": {"ε1": 11, "ε2": 6.0}, "dip_in_reflectance": {"wavelength_nm": 660, "reflectance_percent": 31}, "interband_ε2": {"0.5 eV": 37, "0.75 eV": 19, "1 eV": 12, "1.25 eV": 6.2, "1.5 eV": 4.4, "2 eV": 6.9, "3 eV": 17, "5 eV": 7.0}, "colour_CIELAB": {"L*": 69, "a*": -2, "b*": -7, "C*": 8}, "sunlight_absorbed_by_an_opaque_piece_percent": 50, "daylight_through_a_10_nm_film_percent": 33, "width_of_hyperbolic_range_eV": 0.59, "absorption_of_a_small_sphere_in_water_um2_per_um3": {"400 to 700 nm": 12, "700 to 1350 nm": 9.8}, "mean_interband_ε2_from_800_to_2500_nm": 13}, "ground_state": {"method": "r²SCAN", "program": "dft", "energy_above_hull_meV_per_atom": 16, "magnetic_order": "none"}, "notes_on_the_results": {"notes": ["The free electrons' plasma energy is 4.39 eV (5.1 across c and 2.4 along c). The plasmon is given for light polarised across c, where the crystal conducts best. That polarisation's ε₁ first rises through zero at 1.78 eV, but with an ε₂ of 5.0 that is too damped to count as a plasmon. With such a loss a zero counts only if its width is under a fifth of its energy, and this one's width is 0.44 eV. The lowest zero that is sharp, or has little loss, is the plasmon at 13.11 eV.", "Up to 8 eV, the mean ε₂ of the transitions between bands has a local peak of 18 at 3.0 eV. For light polarised across c, the ε₂ of the transitions between bands is already over 1 at 0.3 eV, the lowest energy that is looked at, so no onset is given. A clear window, in which it stays under 1 just above the plasmon, is looked for only where the plasmon lies under 5 eV.", "At 633 nm, by axis, ε is 3.7 + 5.6i across c and 24 + 6.8i along c. Depending on the polarisation, it reflects 26% across c and 45% along c, a contrast of 19 points.", "Between 0.5 and 5 eV, a small sphere of it in water absorbs with its most prominent peak at 1.65 eV, where its cross-section for each volume is 23 μm² per μm³ and ε is −3.1 + 5.1i for the polarisation that absorbs most. By 5 eV that cross-section has risen further, to 75. The sphere's plasmon needs ε₁ near −3.5 and a small ε₂.", "From 0.97 eV to 1.56 eV the crystal is hyperbolic: ε₁ is negative for one polarisation and positive for another, and in both larger in size than ε₂. The loss matters least at 1.16 eV, where ε is −21 + 12i across c and 7.9 + 2.6i along c. Its lower end is set by the positive ε₁, and just beyond it ε is 3.5 + 3.7i along c. Its upper end is set by the negative ε₁, and just beyond it ε is −5.3 + 5.5i across c."]}, "run_times": {"this_property": ["r²SCAN single point with independent-particle optics (10 atoms, 256 k-points, 128-point k-mesh for the optics, 156 bands, k·p interpolation between the k-points): 2.2 min on 4 vCPUs (AMD EPYC)."]}}